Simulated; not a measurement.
{"formula": "CoNi8", "space_group": "I4/mmm", "property": "magnetic moments under pressure", "method": {"name": "r²SCAN, from cells of slightly less and more volume with the shape and atoms relaxed, at 0 K", "program": "dft", "known_error": "In our tests of r²SCAN on three strongly magnetic metals, the net moment's fall with pressure was within 12% of the measured one in two of them, but three times too small in YFe₂, and in 29 crystals whose d ln m/d ln V was 1 or more, another meta-GGA found no magnetic order in half, and typically differed by a factor of two in the rest."}, "notes": ["The remaining notes are on the crystal's structure and ground state.", "r²SCAN puts the magnetic metals Cr, Fe and Co too low in energy beside many of their compounds, so one that has been made can seem unstable, most of all where that element is among its competing phases.", "r²SCAN can give a metal moments that are too large, or that the real one lacks, and can choose the wrong order."], "caution": "Some of these results are doubtful; see the notes after them.", "values": {"log_moment_slope_with_log_volume": 0.62, "hydrostatic_bulk_modulus_GPa": 212}, "structure": {"cell": {"a": 8.771, "c": 2.498}, "sites": [["Co", "2a", 0, 0, 0], ["Ni", "8h", 0.3338, 0.3338, 0], ["Ni", "8i", 0.3336, 0, 0]], "relaxed_in": "r²SCAN", "starting_structure": "a calculated one from the Alexandria database"}, "ground_state": {"method": "r²SCAN", "program": "dft", "energy_above_hull_meV_per_atom": 95, "magnetic_order": "ferromagnetic"}, "notes_on_the_results": {"notes": ["With 2% less and more volume (steps of 0.02 in ln V), and the shape and atoms relaxed, in the same magnetic order, the pressure changes by +4.45 and −4.04 GPa, which is a bulk modulus of 212 GPa. Each 1% of volume changes a by 0.38% and c by 0.23%.", "The integral of the spin density's size, which is 1.01 μB per atom, changes by −1.26% when squeezed and by +1.22% when stretched, so d ln m/d ln V is 0.62. The net moment changes by −0.069 and +0.065 μB per formula unit.", "Its elastic constants didn't settle whether the structure is mechanically stable, and these results are for it with its symmetry kept.", "The remaining notes are on the crystal's structure and ground state.", "The crystal lies 95 meV per atom above another structure of this formula, one from Alexandria in space group I4/mmm too but with its atoms arranged differently."]}, "run_times": {"this_property": ["r²SCAN relaxation in a fixed cell, 7 runs (9 atoms, 1,029 k-points, spin-polarised): from 24 s to 43 s (both of those: 1 step) on 16 vCPUs (Intel Xeon), summing to 3.9 min."]}}